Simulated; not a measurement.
{"formula": "BaAuSb", "space_group": "P6_3/mmc", "property": "surface energy and work function", "of": {"face": "(1 0 -1 0)", "termination": "half a plane of Ba, with AuSb at 1.38 Å beneath it as cut"}, "method": {"name": "r²SCAN+rVV10 on a slab", "program": "dft", "known_error": "In our r²SCAN tests, work functions were 0.2 eV too low on average and up to 0.7 (37 faces of 16 crystals), and five elements' mean surface energies within 21% of measurement; compounds' are untested."}, "notes": ["Those differ slightly, which adds to the error of any difference between the runs, and can by itself fail a check.", "The surface stress is rough: in our test on one face of a metal, it went from 0.8 to 1.9 N/m with the mesh and the thickness.", "The cut leaves half of one plane on each side, and a face that ends in a whole plane can have very different values.", "The cut breaks 13.5 Ba–Au (3.61 Å), 13.5 Ba–Sb (3.61 Å) and 4.5 Au–Sb (2.76 Å) bonds per nm², for the two new faces together.", "The slab is bare and stoichiometric. A learned potential (PET-OMat) chose its cut and starting positions, from which r²SCAN+rVV10 relaxed it. A reconstruction may have been missed, and no other thickness was tried.", "The values leave out spin–orbit coupling."], "caution": "The crystal's structure or ground state is in some doubt; see the notes after the results.", "structure": {"cell": {"a": 4.779, "c": 9.3}, "sites": [["Ba", "2a", 0, 0, 0], ["Au", "2c", "1/3", "2/3", 0.25], ["Sb", "2d", "1/3", "2/3", 0.75]], "relaxed_in": "r²SCAN+rVV10", "starting_structure": "a measured one from the Crystallography Open Database", "slab": {"atoms": 24, "thickness_A": 16.6, "surface_cell": {"a": 4.78, "b": 9.3, "gamma": 90.0}}}, "values": {"surface_energy_J_per_m2": 1.02, "work_function_eV": 1.77, "tensile_surface_stress_averaged_over_directions_N_per_m": -0.5, "outer_atoms_move_out_from_slab_middle_A": {"Ba": -0.23}}, "ground_state": {"method": "r²SCAN+rVV10", "program": "dft", "energy_above_hull_meV_per_atom": 0, "magnetic_order": "none"}, "notes_on_the_results": {"notes": ["Another cut of this face gives 0.83 J/m².", "The remaining notes are on the crystal's structure and ground state.", "Learned potentials relaxed some other structures of this formula and put them higher, and DFT didn't calculate them, so one may still be lower."]}, "run_times": {"this_property": ["The learned potential PET-OMat, first guess at the structure, which DFT may not use (6 atoms): 8 s on 4 vCPUs (Intel Xeon).", "The learned potential PET-OMat, screening and relaxations of candidate slabs, 4 runs (at most 112 atoms): from 20 s (1 face) to 2.9 min (13 faces) on 16 vCPUs (AMD EPYC), summing to 4.3 min.", "r²SCAN+rVV10 relaxation in a fixed cell, 4 runs (cell with vacuum): from 40 s (24 atoms, 40 k-points, 4 steps) to 3.6 min (24 atoms, 32 k-points, 7 steps) on 16 vCPUs (AMD EPYC), summing to 6.1 min.", "r²SCAN+rVV10 single point, 4 runs: from 23 s (12 atoms, 588 k-points) to 82 s (24 atoms, 72 k-points, cell with vacuum) on 16 vCPUs (AMD EPYC), summing to 3.3 min.", "r²SCAN+rVV10 single point, 2 runs (6 atoms): 71 s (1,152 k-points) and 3.1 min (1,260 k-points) on 4 vCPUs (AMD EPYC).", "r²SCAN+rVV10 single point (24 atoms, 84 k-points, cell with vacuum): 1.9 min on 16 vCPUs (AMD EPYC).", "r²SCAN+rVV10 single point with band energies (24 atoms, 72 k-points, bands at 18 k-points, cell with vacuum): 74 s on 16 vCPUs (AMD EPYC).", "Together these used 4.8 vCPU-hours.", "These runs were for 4 cuts of its faces together."]}}